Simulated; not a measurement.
{"title": "On amorphous SiO₂ with 4.1 F per nm², B(CH₃)₃ hands one CH₃ to one Si atom, and leaves with one of the surface's halogen atoms", "sort": "barrier of a ligand exchange", "process": "A model of a step in thermal atomic layer etching. Materials and reagents are varied systematically, so this pair needn't be a known or workable etch.", "equation": "F* + B(CH₃)₃ → CH₃* + BF(CH₃)₂", "notation": "A star marks what is bound to the surface. Each gas is the one written molecule, though some would condense or form dimers, as those of Al and Ga do strongly.", "surface": "amorphous SiO₂ with 4.1 F per nm². The reacting atom is one of the top Si atoms, chosen for its bonds to F. It starts with 3 O and 1 F as neighbours, of which 1 F is terminal. Only paths that hand the ligand to that atom were searched.", "series": [{"series": "On fluorides and fluorinated surfaces, B(CH₃)₃ hands one CH₃ to a metal atom, and leaves with one of the surface's halogen atoms", "what_changes": "the surface", "here": "amorphous SiO₂ with 4.1 F per nm²"}, {"series": "On amorphous SiO₂ with 4.1 F per nm², a reagent hands one CH₃ to one Si atom, and leaves with one of the surface's halogen atoms", "what_changes": "the reagent", "here": "B(CH₃)₃"}, {"series": "On amorphous SiO₂ with 4.1 F per nm², M(CH₃)₃ hands one CH₃ to one Si atom, and leaves with one of the surface's halogen atoms", "what_changes": "the central atom M", "here": "B"}, {"series": "On amorphous SiO₂ with 4.1 F per nm², BL₃ hands one L to one Si atom, and leaves with one of the surface's halogen atoms", "what_changes": "the ligand L", "here": "CH₃"}], "method": {"slab": "The slab was cut from a glass that the learned potential PET-MAD-S 1.6 quenched from the melt, and that r²SCAN+rVV10 relaxed to zero stress. Its lower part is held, and the cut bonds there are capped with H or OH. That potential chose which silanols to condense, and annealed the top, and r²SCAN+rVV10 then chose among several forms. F took the place of every silanol's OH, and one Si bears two. A search with that potential then led to a lower form of its top, which DFT confirmed and relaxed. For this record DFT relaxed all but the 43 held atoms of the slab's 95 (Si₂₉H₆O₅₄F₆), in a periodic cell of 12.05 by 12.04 Å at 91° (1.45 nm²) that is 27.5 Å high.", "dft": "Plane-wave PAW DFT, with a cutoff of 570 eV (around which the plane waves fade out), the Γ point alone, Gaussian smearing of 0.02 eV and a dipole correction. Each gas is one molecule in a box, at the same cutoff. Structures were converged on r²SCAN+rVV10's own forces, to 0.03 eV/Å unless a doubt says otherwise, by our optimiser, in which a learned potential only chooses the next point. Each energy is then a single point with a search for lower electronic states, magnetic ones included. The values in HSE06-D3(BJ), rev-vdW-DF2, RPBE and ωB97M-V are such single points on r²SCAN+rVV10's structures, and not those methods' own minima or saddles. RPBE has no dispersion term, so can put a state that dispersion binds, as it does a large adsorbed molecule, far too high.", "search": "Paths were searched with the potential PET-MAD (PET-MAD-S 1.6, learned from r²SCAN without spin), with D3(BJ) added. From 3 choices of reacting atoms it relaxed 224 poses with the bonds half made, tried to climb from 32 of them to saddles, and drove the bonds from 20 other starts, and found 27 paths, repeats included. 3 of the lowest paths were then tried in DFT. The record gives one that runs downhill from the gas if there is one, and otherwise the lowest, preferring those without side reactions. Each saddle has a negative curvature in DFT, and was followed down on both sides. A lower path, or another reaction altogether, may exist. Any barrier between the gas and the path's start wasn't searched for in DFT. Where a path's products lie above its saddle, it was ranked mostly by their energy in the potential. The potential also searched for deeper bound states, from about 30 starts in which the ligand had already passed. By the potential, none was deep enough for its rise to the products to exceed the path's largest.", "clusters": "A value “on a cluster” is the slab's in ωB97M-V, plus the named method's less ωB97M-V's on C3H12BFO3Si, which is cut from each structure around the reacting atoms, with H on its 3 cut bonds. A gas is its own cluster. Those runs are the DFT code's, all-electron and scalar-relativistic, with the functionals in x2c-TZVPPall with added diffuse functions, and with no counterpoise correction. CCSD(T) is on restricted Hartree–Fock orbitals, with a frozen core and frozen natural orbitals, in x2c-TZVPPall, and MP2 adds the step to x2c-QZVPPall with diffuse functions, without extrapolating. Whatever the cluster leaves out, such as most of a molecule's binding by dispersion, stays the hybrid's. As a test of the cut, the change from r²SCAN+rVV10 to ωB97M-V in the barrier differs by 0.02 eV between cluster and slab, or 1% of that value.", "zero_point_terms": "They are harmonic, from the vibrations of 18 atoms at and around the reacting bonds, with all the others held.", "warnings": "The optimiser's points go through the program's interface for dynamics, which can warn of a trajectory's energy whenever the search jumps to an unrelated structure. A real change of electronic state at a given structure shows against its single point, and is then listed as a doubt."}, "known_errors": ["This sort missed our check against the temperatures at which chlorosilanes begin to exchange Cl for F on fluoride powders, which tests only an order. Over 14 cases, the path's highest point over the free reagent in r²SCAN+rVV10 put 16 of 22 like pairs (73%) in the measured order, where the mark was 75% and chance gives 50%. No other reagent or sort of surface was tested. Si(CH₃)₄, which doesn't react, lay above SiCl₄ on 5 of the 5 fluorides that have both values, where the mark was 5 of 6. No single step's measured barrier was found.", "A search with twice the effort and another seed led DFT to a highest saddle or a product over 0.1 eV lower in 8 of 28 repeated cases (by up to 1.19 eV), and to another sort of outcome in 3. On bare oxides alone, it found a lower one in 4 of 7. A finer k-mesh changed 14 cases' energies by 0.003 eV on average (0.4% of their mean size), and by at most 0.01.", "Molecules and crystals passed our check of the changes between like cases, against measured or tabulated enthalpies, which include the vibrations that these energies lack. r²SCAN+rVV10's mean errors, with their shares of the enthalpies' mean size, were 0.17 eV (5%) for 19 sublimations of halides, 0.10 eV (9%) for 13 gaseous dimers and adducts, 0.31 eV (33%) for 9 gas reactions that each exchange two to four F for Cl (half of it from InF₃ alone) and 0.33 eV (35%) for 4 reactions that form gaseous acetylacetonates. In the first two groups its values mostly lie above the enthalpies. On r²SCAN+rVV10's structures the four shares were 4, 8, 50 and 52% in HSE06-D3(BJ); 11, 10, 39 and 46% in rev-vdW-DF2; 43, 42, 41 and 53% in RPBE; 4, 5, 35 and 24% in ωB97M-V.", "Energies are electronic ones, extrapolated to no smearing, with no zero-point, thermal or entropy terms and no spin–orbit coupling. They hold for this slab and coverage, and the slab's size wasn't varied for this case."], "reacting_bonds": {"site_and_mechanism": "B goes to a terminal F of the same Si atom", "bonds_to_form": ["C101–Si75", "B96–F90"], "bonds_to_break": ["B96–C101"], "bonds_free_to_break_or_stay": ["F90–Si75"]}, "outcome": "One saddle was found on the path.", "values": [{"quantity": "barrier", "definition": "The energy of the saddle less that of the adsorbed complex. The path itself starts 0.10 eV above the latter, and no barrier between those two was calculated.", "eV": {"r²SCAN+rVV10": 1.99, "CCSD(T) on a cluster": 2.19, "HSE06-D3(BJ)": 2.04, "rev-vdW-DF2": 1.93, "RPBE": 1.78, "ωB97M-V": 2.04}, "agreement": "The slab's 4 methods with dispersion span 0.11 eV, or 6% of r²SCAN+rVV10's value.", "zero_point_term_to_add_eV": {"r²SCAN+rVV10": 0.01}}, {"quantity": "saddle's energy from the gas", "definition": "The energy of the saddle less that of the reactants apart. It's negative where the saddle lies below the gas's level.", "eV": {"r²SCAN+rVV10": 1.52, "CCSD(T) on a cluster": 1.7, "HSE06-D3(BJ)": 1.56, "rev-vdW-DF2": 1.54, "RPBE": 2.23, "ωB97M-V": 1.54}, "agreement": "The slab's 4 methods with dispersion agree on the sign, and span 0.04 eV, or 3% of r²SCAN+rVV10's value. RPBE, without dispersion, has the same sign as r²SCAN+rVV10.", "zero_point_term_to_add_eV": {"r²SCAN+rVV10": 0.06}}, {"quantity": "reverse barrier", "definition": "The energy of the saddle less that of the path's end.", "eV": {"r²SCAN+rVV10": 2.17, "CCSD(T) on a cluster": 2.32, "HSE06-D3(BJ)": 2.19, "rev-vdW-DF2": 2.1, "RPBE": 1.79, "ωB97M-V": 2.25}, "agreement": "The slab's 4 methods with dispersion span 0.15 eV, or 7% of r²SCAN+rVV10's value.", "zero_point_term_to_add_eV": {"r²SCAN+rVV10": -0.01}}, {"quantity": "largest rise", "definition": "Each method's own largest rise from one state to a later one, between the reactants and the products, among the states that it calculated. In r²SCAN+rVV10 it's from the adsorbed complex to the saddle.", "eV": {"r²SCAN+rVV10": 1.99, "CCSD(T) on a cluster": 2.19, "HSE06-D3(BJ)": 2.04, "rev-vdW-DF2": 1.93, "RPBE": 2.23, "ωB97M-V": 2.04}, "agreement": "The slab's 4 methods with dispersion span 0.11 eV, or 6% of r²SCAN+rVV10's value.", "zero_point_term_to_add_eV": {"r²SCAN+rVV10": 0.01}}, {"quantity": "adsorption energy", "definition": "The energy of the adsorbed complex less that of the reactants apart. It's negative where the gas binds, before it reacts. Only places near the reacting sites were searched.", "eV": {"r²SCAN+rVV10": -0.47, "CCSD(T) on a cluster": -0.49, "HSE06-D3(BJ)": -0.49, "rev-vdW-DF2": -0.39, "RPBE": 0.45, "ωB97M-V": -0.5}, "agreement": "The slab's 4 methods with dispersion agree on the sign, and span 0.11 eV, or 23% of r²SCAN+rVV10's value. RPBE, without dispersion, has the opposite sign to r²SCAN+rVV10.", "zero_point_term_to_add_eV": {"r²SCAN+rVV10": 0.05}}, {"quantity": "reaction energy", "definition": "The energy of the products apart less that of the reactants apart. It's negative where the step releases energy. The surface after was relaxed from this path's end, and may not be in its lowest form.", "eV": {"r²SCAN+rVV10": -0.17, "CCSD(T) on a cluster": -0.14, "HSE06-D3(BJ)": -0.23, "rev-vdW-DF2": -0.24, "RPBE": -0.23, "ωB97M-V": -0.21}, "agreement": "The slab's 4 methods with dispersion agree on the sign, and span 0.07 eV, or 41% of r²SCAN+rVV10's value. RPBE, without dispersion, has the same sign as r²SCAN+rVV10.", "zero_point_term_to_add_eV": {"r²SCAN+rVV10": 0.01}}, {"quantity": "reaction energy before anything leaves", "definition": "The energy of the path's end less that of the reactants apart.", "eV": {"r²SCAN+rVV10": -0.65, "CCSD(T) on a cluster": -0.62, "HSE06-D3(BJ)": -0.64, "rev-vdW-DF2": -0.56, "RPBE": 0.44, "ωB97M-V": -0.7}, "agreement": "The slab's 4 methods with dispersion agree on the sign, and span 0.14 eV, or 22% of r²SCAN+rVV10's value. RPBE, without dispersion, has the opposite sign to r²SCAN+rVV10.", "zero_point_term_to_add_eV": {"r²SCAN+rVV10": 0.07}}, {"quantity": "desorption energy of what leaves", "definition": "The energy of the products apart less that of the path's end. It includes the surface's relaxation afterwards, and no barrier to it was searched for.", "eV": {"r²SCAN+rVV10": 0.48, "CCSD(T) on a cluster": 0.48, "HSE06-D3(BJ)": 0.41, "rev-vdW-DF2": 0.32, "RPBE": -0.66, "ωB97M-V": 0.49}, "agreement": "The slab's 4 methods with dispersion agree on the sign, and span 0.17 eV, or 35% of r²SCAN+rVV10's value. RPBE, without dispersion, has the opposite sign to r²SCAN+rVV10.", "zero_point_term_to_add_eV": {"r²SCAN+rVV10": -0.05}}], "rate_constants": {"about": "log₁₀ of rates in s⁻¹ over one saddle at one site, by harmonic transition-state theory. Each takes its method's energies, and r²SCAN+rVV10's quantum vibrations of the atoms that the zero-point terms cover, with those under 50 cm⁻¹ raised to that. The spread is that of the methods with dispersion. It isn't the whole error, since tunnelling, other paths, anharmonic motion and the other atoms' entropy are left out. None is given where a barrier is too low for the theory, or from a molecule that the method binds by under 3kT. They haven't been checked against measurements, and aren't rates of growth or etching.", "tables": [{"of": "From the gas over the saddle. It's for a free site and an ideal gas at 1 Torr, and holds while adsorbed molecules mostly desorb again. None is given where they would mostly fill the site.", "rates": [{"celsius": 150, "log10_per_second": {"r²SCAN+rVV10": -19.1, "CCSD(T) on a cluster": -21.3, "HSE06-D3(BJ)": -19.6, "rev-vdW-DF2": -19.4, "RPBE": -27.6, "ωB97M-V": -19.4}, "spread_in_decades": 2.2}, {"celsius": 250, "log10_per_second": {"r²SCAN+rVV10": -15.5, "CCSD(T) on a cluster": -17.2, "HSE06-D3(BJ)": -15.9, "rev-vdW-DF2": -15.7, "RPBE": -22.4, "ωB97M-V": -15.7}, "spread_in_decades": 1.7}, {"celsius": 350, "log10_per_second": {"r²SCAN+rVV10": -13.0, "CCSD(T) on a cluster": -14.5, "HSE06-D3(BJ)": -13.3, "rev-vdW-DF2": -13.2, "RPBE": -18.8, "ωB97M-V": -13.2}, "spread_in_decades": 1.5}]}, {"of": "From the adsorbed complex over the saddle. The molecule can desorb instead, so this doesn't rank gases by how readily they react.", "rates": [{"celsius": 150, "log10_per_second": {"r²SCAN+rVV10": -12.2, "CCSD(T) on a cluster": -14.6, "HSE06-D3(BJ)": -12.8, "rev-vdW-DF2": -11.5, "RPBE": null, "ωB97M-V": -12.8}, "spread_in_decades": 3.1}, {"celsius": 250, "log10_per_second": {"r²SCAN+rVV10": -7.7, "CCSD(T) on a cluster": -9.6, "HSE06-D3(BJ)": -8.2, "rev-vdW-DF2": -7.1, "RPBE": null, "ωB97M-V": -8.2}, "spread_in_decades": 2.5}, {"celsius": 350, "log10_per_second": {"r²SCAN+rVV10": -4.6, "CCSD(T) on a cluster": -6.3, "HSE06-D3(BJ)": -5.1, "rev-vdW-DF2": -4.1, "RPBE": null, "ωB97M-V": -5.1}, "spread_in_decades": 2.2}]}, {"of": "Backwards from the path's end over the saddle. The molecule can desorb instead, so this doesn't rank gases by how readily they react.", "rates": [{"celsius": 150, "log10_per_second": {"r²SCAN+rVV10": -13.8, "CCSD(T) on a cluster": -15.5, "HSE06-D3(BJ)": -14.1, "rev-vdW-DF2": -13.0, "RPBE": null, "ωB97M-V": -14.7}, "spread_in_decades": 2.5}, {"celsius": 250, "log10_per_second": {"r²SCAN+rVV10": -8.9, "CCSD(T) on a cluster": -10.3, "HSE06-D3(BJ)": -9.2, "rev-vdW-DF2": -8.3, "RPBE": null, "ωB97M-V": -9.7}, "spread_in_decades": 2.0}, {"celsius": 350, "log10_per_second": {"r²SCAN+rVV10": -5.6, "CCSD(T) on a cluster": -6.8, "HSE06-D3(BJ)": -5.8, "rev-vdW-DF2": -5.1, "RPBE": null, "ωB97M-V": -6.2}, "spread_in_decades": 1.7}]}]}, "states": {"about": "All of these are r²SCAN+rVV10's, unless a key names another method. An atom's number is its place in the cell, and a bonded neighbour is any atom within about 1.3 times the sum of the covalent radii, which at a saddle can be a mere contact. Energies count from the surface before the step, with any arriving gas far away. An imaginary wavenumber is from DFT's curvature along a direction that the optimiser's model gave, so its size is a lower limit. Stiff vibrations are the harmonic ones above 1300 cm⁻¹, of the atoms around the reacting bonds alone. A slab's gap and edges are those of the whole thin slab at its k-points, surface states and underside included, so they aren't the material's own. Where a molecule has no bound empty level, its LUMO is a state of its box. The dipole is the whole cell's, and is positive where its positive end is on top.", "in_order": [{"state": "the surface before the step", "is": "a minimum", "lengths_Å": {"F90–Si75": 1.56}, "bonded_neighbours_Å": {"Si75": "F90 1.56, O89 1.61, O80 1.61, O73 1.61", "F90": "Si75 1.56"}, "bader_charges_e": {"Si75": 3.37, "F90": -0.85}, "gap_eV": {"r²SCAN+rVV10": 6.57, "HSE06-D3(BJ)": 7.71}, "band_edges_from_the_vacuum_eV": {"r²SCAN+rVV10": {"highest_filled": -9.01, "lowest_empty": -2.44}, "HSE06-D3(BJ)": {"highest_filled": -9.99, "lowest_empty": -2.28}}, "dipole_e_Å": -1.03}, {"state": "the arriving gas", "is": "a molecule of BC₃H₉", "lengths_Å": {"B96–C101": 1.57}, "bonded_neighbours_Å": {"B96": "C105 1.57, C97 1.57, C101 1.57", "C101": "H104 1.09, H102 1.09, H103 1.10, B96 1.57"}, "bader_charges_e": {"B96": 2.08, "C101": -0.67}, "homo_lumo_gap_eV": {"r²SCAN+rVV10": 6.66, "HSE06-D3(BJ)": 7.56}}, {"state": "the adsorbed complex", "is": "a minimum off the path, the lowest that was found with the gas whole, which may lie at another site", "energy_eV": -0.47, "lengths_Å": {"B96–C101": 1.57, "H108–F94": 2.49, "B96–F94": 3.05}, "bonded_neighbours_Å": {"F94": "Si74 1.57", "B96": "C105 1.56, C101 1.57, C97 1.57", "C101": "H103 1.09, H104 1.09, H102 1.10, B96 1.57", "H108": "C105 1.10"}, "bader_charges_e": {"F94": -0.86, "B96": 2.07, "C101": -0.68, "H108": 0.02, "sum over the atoms from the gas": 0.02}, "gap_eV": {"r²SCAN+rVV10": 5.24, "HSE06-D3(BJ)": 6.1}, "dipole_e_Å": -0.98}, {"state": "the path's start", "is": "a minimum", "energy_eV": -0.37, "lengths_Å": {"C101–Si75": 3.95, "B96–F90": 3.37, "B96–C101": 1.57, "F90–Si75": 1.57}}, {"state": "the saddle", "is": "a saddle", "energy_eV": 1.52, "lengths_Å": {"C101–Si75": 2.27, "B96–F90": 1.71, "B96–C101": 1.68, "F90–Si75": 1.72}, "angles_deg": {"B96–C101–Si75": 81, "F90–Si75–C101": 79, "C101–B96–F90": 99, "Si75–F90–B96": 99}, "imaginary_wavenumber_per_cm": 195, "bonded_neighbours_Å": {"Si75": "O89 1.62, O73 1.64, O80 1.66, F90 1.72, C101 2.27", "F90": "B96 1.71, Si75 1.72", "B96": "C97 1.58, C105 1.58, C101 1.68, F90 1.71", "C101": "H102 1.09, H104 1.09, H103 1.10, B96 1.68, Si75 2.27"}, "bader_charges_e": {"Si75": 3.32, "F90": -0.87, "B96": 2.08, "C101": -0.84}, "gap_eV": {"r²SCAN+rVV10": 5.8, "HSE06-D3(BJ)": 6.71}, "dipole_e_Å": -0.54}, {"state": "the path's end", "is": "a minimum", "energy_eV": -0.65, "lengths_Å": {"C101–Si75": 1.83, "B96–F90": 1.36, "B96–C101": 3.51, "F90–Si75": 3.28}, "bonded_neighbours_Å": {"Si75": "O89 1.63, O73 1.63, O80 1.63, C101 1.83", "F90": "B96 1.36", "B96": "F90 1.36, C97 1.55, C105 1.56", "C101": "H102 1.09, H103 1.09, H104 1.09, Si75 1.83"}, "bader_charges_e": {"Si75": 3.26, "F90": -0.86, "B96": 2.2, "C101": -0.79}, "gap_eV": {"r²SCAN+rVV10": 5.85, "HSE06-D3(BJ)": 6.8}, "dipole_e_Å": -0.6}, {"state": "the surface after the step", "is": "a minimum", "lengths_Å": {"C101–Si75": 1.83}, "stiff_vibrations_per_cm": [1448, 1452, 3049, 3122, 3124], "bonded_neighbours_Å": {"Si75": "O89 1.63, O80 1.63, O73 1.64, C101 1.83", "C101": "H102 1.09, H104 1.09, H103 1.09, Si75 1.83"}, "bader_charges_e": {"Si75": 3.26, "C101": -0.8}, "gap_eV": {"r²SCAN+rVV10": 6.57, "HSE06-D3(BJ)": 7.7}, "band_edges_from_the_vacuum_eV": {"r²SCAN+rVV10": {"highest_filled": -8.58, "lowest_empty": -2.01}, "HSE06-D3(BJ)": {"highest_filled": -9.54, "lowest_empty": -1.85}}, "dipole_e_Å": -0.68}, {"state": "the leaving gas", "is": "a molecule of BC₂H₆F", "lengths_Å": {"B96–F90": 1.34}, "bonded_neighbours_Å": {"F90": "B96 1.34", "B96": "F90 1.34, C105 1.56, C97 1.56"}, "bader_charges_e": {"F90": -0.85, "B96": 2.21}, "homo_lumo_gap_eV": {"r²SCAN+rVV10": 6.97, "HSE06-D3(BJ)": 7.8}}]}, "structures": {"about": "Positions in Å of the reacting groups and the atoms that hold them, with the vacuum along +z. The minima and saddles are r²SCAN+rVV10's. The slab is periodic in its plane, so two bonded atoms may be printed a cell apart.", "the path's start": "O73 2.72 8.65 15.09; Si75 1.75 7.44 15.52; O80 0.31 8.02 15.96; O89 1.55 6.38 14.32; F90 2.38 6.69 16.74; B96 1.61 3.40 16.76; C97 2.89 3.26 17.64; H98 2.66 3.10 18.70; H99 3.61 2.51 17.31; H100 3.40 4.23 17.62; C101 0.36 4.19 17.28; H102 -0.41 3.45 17.52; H103 0.53 4.79 18.18; H104 -0.10 4.82 16.51; C105 1.56 2.73 15.34; H106 0.68 2.96 14.74; H107 2.47 2.96 14.76; H108 1.59 1.64 15.48", "the saddle": "O73 2.74 8.68 15.15; Si75 1.88 7.32 15.48; O80 0.47 8.05 15.96; O89 1.29 6.42 14.27; F90 3.32 6.39 15.54; B96 3.06 5.57 17.02; C97 4.35 5.94 17.84; H98 4.36 5.43 18.81; H99 5.25 5.61 17.31; H100 4.46 7.01 18.03; C101 1.68 6.38 17.53; H102 0.68 6.08 17.24; H103 1.84 5.81 18.46; H104 1.68 7.40 17.91; C105 2.78 4.08 16.57; H106 1.91 3.97 15.91; H107 3.65 3.66 16.06; H108 2.59 3.44 17.44", "the path's end": "O73 2.67 8.63 15.05; Si75 1.73 7.40 15.57; O80 0.28 8.04 15.99; O89 1.43 6.37 14.35; F90 4.37 6.16 14.08; B96 4.87 5.18 14.87; C97 6.22 5.48 15.59; H98 6.32 4.98 16.55; H99 7.02 5.08 14.95; H100 6.41 6.55 15.70; C101 2.46 6.55 17.02; H102 1.91 5.64 17.26; H103 3.51 6.29 16.85; H104 2.42 7.21 17.89; C105 4.02 3.87 14.90; H106 2.96 4.10 15.03; H107 4.09 3.38 13.92; H108 4.32 3.15 15.66"}, "notes_on_the_results": {"doubts": ["This is one patch of 1.5 nm² of one glass, whose sites differ from each other and from other patches'. It has strained small rings, and hollows about 5 Å deep. Its highest filled level lies at its back."]}, "run_times": ["search for a molecule's low forms with the learned potential OrbMol-v2, 2 runs (10 to 13 atoms): 18 to 21 s each on 8 vCPUs (AMD EPYC).", "search for the step's paths with the learned potential PET-MAD and D3(BJ) (108 atoms): 3,086 s on 16 vCPUs (AMD EPYC).", "r²SCAN+rVV10 relaxation, with the learned potential PET-MAD choosing the steps, 7 runs (95 to 108 atoms): 51 to 341 s each on 16 vCPUs (AMD EPYC, Intel Xeon).", "r²SCAN+rVV10 single point, with a search for lower electronic states, 10 runs (95 to 108 atoms): 69 to 126 s each on 16 vCPUs (AMD EPYC, AMD EPYC 9755, Intel Xeon, Intel Xeon 6975P-C).", "r²SCAN+rVV10 relaxation of a molecule in the DFT code, with the learned potential PET-MAD choosing the steps, 3 runs (10 to 13 atoms): 37 to 85 s each on 8 vCPUs (AMD EPYC, Intel Xeon).", "r²SCAN+rVV10 single point of a molecule in the DFT code, with a search for lower electronic states, 5 runs (10 to 13 atoms): 32 to 61 s each on 8 vCPUs (AMD EPYC, AMD EPYC 9755, Intel Xeon).", "r²SCAN+rVV10 search for saddles and their ends in the DFT code, with the learned potential PET-MAD choosing the steps (108 atoms): 1,550 s on 16 vCPUs (Intel Xeon).", "rev-vdW-DF2 single point of a molecule in the DFT code, with a search for lower electronic states, 4 runs (10 to 13 atoms): 19 to 44 s each on 8 vCPUs (AMD EPYC).", "RPBE single point of a molecule in the DFT code, with a search for lower electronic states, 4 runs (10 to 13 atoms): 9 to 26 s each on 8 vCPUs (AMD EPYC).", "HSE06-D3(BJ) single point of a molecule in the DFT code, with a search for lower electronic states, 4 runs (10 to 13 atoms): 22 to 54 s each on 8 vCPUs (AMD EPYC).", "ωB97M-V single point of a molecule in the DFT code, with a search for lower electronic states, 2 runs (10 to 13 atoms): 58 to 81 s each on 8 vCPUs (AMD EPYC).", "rev-vdW-DF2 single point, with a search for lower electronic states, 3 runs (95 to 98 atoms): 32 to 59 s each on 16 vCPUs (AMD EPYC).", "RPBE single point, with a search for lower electronic states, 3 runs (95 to 98 atoms): 28 to 36 s each on 16 vCPUs (AMD EPYC).", "HSE06-D3(BJ) single point, with a search for lower electronic states, 3 runs (95 to 98 atoms): 12 to 13 s each on one H200.", "ωB97M-V single point, with a search for lower electronic states, 3 runs (95 to 98 atoms): 22 to 24 s each on one H200.", "rev-vdW-DF2 single points on 4 structures in the DFT code, with a search for lower electronic states (108 atoms): 388 s on 16 vCPUs (Intel Xeon).", "RPBE single points on 4 structures in the DFT code, with a search for lower electronic states (108 atoms): 107 s on 16 vCPUs (AMD EPYC).", "HSE06-D3(BJ) single points on 4 structures in the DFT code, with a search for lower electronic states (108 atoms): 62 s on one H100.", "ωB97M-V single points on 4 structures in the DFT code, with a search for lower electronic states (108 atoms): 120 s on one H100.", "r²SCAN+rVV10 force constants by finite differences in the DFT code, 5 runs (95 to 108 atoms): 213 to 1,563 s each on 16 vCPUs (AMD EPYC, AMD EPYC 9755, Intel Xeon 6975P-C).", "r²SCAN+rVV10 force constants by finite differences in the DFT code, 2 runs (10 to 13 atoms): 194 to 238 s each on 8 vCPUs (AMD EPYC).", "search for bound states with the learned potential PET-MAD and D3(BJ) (108 atoms): 409 s on 16 vCPUs (AMD EPYC).", "search for low forms with the learned potential PET-MAD and D3(BJ) (98 atoms): 1,022 s on 16 vCPUs (AMD EPYC).", "r²SCAN+rVV10 relaxation of a molecule in the DFT code, with the learned potential OrbMol-v2 choosing the steps, 2 runs (10 to 13 atoms): 19 to 30 s each on 16 vCPUs (AMD EPYC).", "a run of the DFT code that needed more memory, 2 runs (10 to 13 atoms): 47 to 98 s each on 8 vCPUs (AMD EPYC).", "ωB97M-V single point of a molecule in the DFT code, with a search for lower electronic states, 2 runs (10 to 13 atoms): 16 to 26 s each on one H200.", "single points of a molecule or a capped cluster in HSE06-D3(BJ), ωB97M-V, r²SCAN+rVV10, in a triple-zeta basis, in the DFT code, 7 runs (8 to 21 atoms): 7 to 83 s each on 8 vCPUs (AMD EPYC, Intel Xeon).", "CCSD(T) of a molecule or a capped cluster in a triple-zeta basis, with MP2 in a quadruple-zeta one, in the DFT code, 4 runs (8 to 13 atoms): 15 to 127 s each on 8 vCPUs (AMD EPYC, Intel Xeon).", "CCSD(T) of a molecule or a capped cluster in a triple-zeta basis, with MP2 in a quadruple-zeta one, in the DFT code, 3 runs (21 atoms): 141 to 227 s each on 16 vCPUs (Intel Xeon)."]}